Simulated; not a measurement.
{"formula": "CaAg2Au4Ga", "space_group": "R-3m", "property": "Mössbauer parameters", "of": {"nucleus": "197Au"}, "method": {"name": "r²SCAN", "program": "dft", "known_error": "Those of linear gold(I) were 11 to 38% too small, and those of square-planar gold(III) up to 1.9 mm/s off, most of all where the measured one is near zero."}, "notes": ["Spin–orbit coupling is left out, which can move the gradients at and beside Au. In our tests it moved some heavy elements' by next to nothing, and Bi's in Bi₂Se₃ by over half.", "The line was fitted to shifts from −1.47 to +2.45 mm/s, so one outside that range may be further off."], "structure": {"cell": {"a": 4.749, "c": 22.813}, "sites": [["Ca", "3a", 0, 0, 0], ["Ag", "6c", 0, 0, 0.259], ["Au", "6c", 0, 0, 0.1346], ["Au", "6c", 0, 0, 0.3884], ["Ga", "3b", 0, 0, 0.5]], "relaxed_in": "r²SCAN", "starting_structure": "a calculated one from the Alexandria database"}, "values": {"sites": {"Au1": {"isomer_shift_mm_per_s": null, "quadrupole_splitting_mm_per_s": 0.7, "Vzz_1e21_V_per_m2": 6.64, "asymmetry": 0, "Vzz_axis": "along c (along its bonds to Ag and Ca)"}, "Au2": {"isomer_shift_mm_per_s": null, "quadrupole_splitting_mm_per_s": -0.35, "Vzz_1e21_V_per_m2": -3.32, "asymmetry": 0, "Vzz_axis": "along c (towards a neighbouring Ga)"}}}, "ground_state": {"method": "r²SCAN", "program": "dft", "energy_above_hull_meV_per_atom": 118, "magnetic_order": "none"}, "notes_on_the_results": {"notes": ["The parameters are for atoms at rest. Velocities are for the γ ray of 77.3 keV. The splitting has the sign of eQVzz, for the ground level's tabulated quadrupole moment Q of +547 mb (Stone, IAEA, INDC(NDS)-0833, 2021). A site's number counts its element's sites in the structure's order.", "At Au1 the isomer shift comes out as +1.50 mm/s.", "At Au2 the isomer shift comes out as +4.13 mm/s.", "By Löwdin's projections in the DFT code, Au1's d orbitals hold 9.72 electrons, and dxy + dx²−y² − (dxz + dyz)/2 − dz² is −0.02, with z along the axis of Vzz; Au2's d orbitals hold 9.71 electrons, and dxy + dx²−y² − (dxz + dyz)/2 − dz² is +0.06, with z along the axis of Vzz. These counts move charge from anions to cations, so they compare only between sites with like neighbours, and to about 0.03 electron. A positive imbalance makes Vzz more positive, but uneven p orbitals, which aren't counted, often outweigh it.", "The isomer shift is against a source in Pt, from the density at the nucleus by a straight line that is fitted to the measured shifts of 12 sites. It misses those by nearly a fifth of their range, so the shift isn't given as a value."]}, "run_times": {"this_property": ["r²SCAN single point with electric field gradients (8 atoms, 2,916 k-points): 66 s on 4 vCPUs (Intel Xeon).", "r²SCAN single point with electric field gradients on a coarser k-mesh as a check (8 atoms, 1,372 k-points): 54 s on 4 vCPUs (Intel Xeon).", "r²SCAN single point (8 atoms, 784 k-points): 51 s on 4 vCPUs (Intel Xeon).", "Together these used 11 vCPU-minutes."]}}